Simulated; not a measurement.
{"formula": "Cu2O", "space_group": "Pn-3m", "property": "a dopant's or impurity's charge states, levels and formation energy", "of": {"defect": "B on O's site"}, "series": ["Guests on O's site in Cu2O (Pn-3m)", "B on O's site in different crystals"], "results": {"r²SCAN": {"method": {"name": "r²SCAN supercell at one k-point, searched from several starting structures in PBEsol, corrected for its size, and set against HSE06's band edges, with the energies of the states that are stable or nearly so from a larger supercell of 120 atoms", "program": "VASP 6.6.1 for the supercells and the alignment of the band edges, and our DFT code for the host's permittivities, gap in HSE06 and competing phases, with our own scripts for the search, the relaxations and the size correction", "known_error": "As it's run here, against 16 measured levels of s and p elements on a site (12 in Si or Ge), this method was 0.09 eV off on average, or 7% of the gap (34% at worst), where guessing mid-gap is 31% off. That passed our mark. It gave no value for 2 more. The tests of the method as it's run here weren't blind: the calculation, and our rules for which values count, were refined after results on those cases had been seen, though nothing was fitted to them. Formation energies were checked only for 8 interstitial 3d metals in Si, and were 0.43 eV (16%) from measured ones on average, and mostly too low.", "formation_energies": "They are VASP's, all raised by 0.15 eV, which is our DFT code's difference from it on single points at a charge of 0, each with its own elements. That is because VASP's PAW files here are lighter."}, "values": {"host_band_gap_in_HSE06_eV": 2.03, "stable_charges": [1, 0, -1], "transition_levels": [{"charges": "+1/0", "above_valence_band_eV": 1.0, "below_conduction_band_eV": 1.03}, {"charges": "0/-1", "above_valence_band_eV": 1.39, "below_conduction_band_eV": 0.65}], "formation_energy_with_fermi_level_at_valence_band_top_eV": {"+1": 4.84, "0": 5.84, "-1": 7.22, "-2": 10.03}, "formation_energy_with_fermi_level_in_mid_gap_eV": 5.84, "growth_for_these_energies": {"favours_the_defect": "most", "chemical_potentials_from_elements_at_0_K_eV": {"B": -4.19, "O": -1.57}, "in_equilibrium_with": ["the phases into which the crystal would decompose, in its place", "elemental Cu", "solid CuO from the Materials Project", "solid CuB₂O₄ from the Materials Project"]}, "unpaired_electrons": {"+1": 0, "0": 1, "-1": 0}}, "bader_charges": {"method": "Bader's partition of r²SCAN's density in our DFT code, on VASP's structures and spins, in units of e. They are usually much smaller than formal charges.", "by_the_cell's_charge": {"+1": {"guest": 0.87, "atom_that_it_replaces": -1.15, "nearest_neighbours": [{"element": "O", "count": 1, "mean_charge": -1.42, "in_the_perfect_crystal": -1.15}]}, "0": {"guest": 0.85, "atom_that_it_replaces": -1.15, "nearest_neighbours": [{"element": "O", "count": 1, "mean_charge": -1.45, "in_the_perfect_crystal": -1.15}]}, "−1": {"guest": 0.8, "atom_that_it_replaces": -1.15, "nearest_neighbours": [{"element": "O", "count": 1, "mean_charge": -1.46, "in_the_perfect_crystal": -1.15}]}}}, "second_code": {"method": "Our DFT code repeated the stable states in r²SCAN as single points on VASP's structures and spins, with its own PAW files and its own energies of the elements. It then searched each for a lower electronic state, with the spin free and the atoms held. The structures, the band edges, any change in a larger supercell and any hydrogen-like estimate are taken from the first calculation, so those aren't checked.", "levels_above_valence_band": {"(+1/0)": {"VASP_eV": 1.0, "dft_eV": 1.02, "difference_as_percent_of_the_gap": 0.9}, "(0/−1)": {"VASP_eV": 1.39, "dft_eV": 1.38, "difference_as_percent_of_the_gap": -0.2}}, "formation_energy_from_the_elements_in_mid_gap": {"VASP_eV": 3.07, "dft_eV": 3.22, "difference_as_percent": 4.8}, "search_by_charge": {"+1": "It found no state more than 0.05 eV lower.", "0": "It found no state more than 0.05 eV lower.", "−1": "It found no state more than 0.05 eV lower."}}, "g0w0": {"method": "Our DFT code ran G₀W₀ from r²SCAN, without spin–orbit coupling, on the host's own cell, with a k-mesh of 4×4×4, and on the defect's closed shells, with the supercell's 54 sites and one k-point. A closed shell's quasiparticle gives the level with the atoms held, and our own code corrects that for the cell's size, taking its charge as a point. VASP's energy of the relaxation that follows is added where an electron leaves, and subtracted where one arrives. A level that takes several electrons at once is the mean of its steps. These levels weren't converged in the cell's size or checked against measurements, and a d or f level can depend strongly on the functional from which G₀W₀ starts.", "host's_gap_eV": 1.7, "levels": {"(+1/0)": {"r²SCAN's_level_as_percent_of_HSE06's_gap": 49, "G₀W₀'s_level_above_its_valence_band_eV": 0.59, "as_percent_of_its_gap": 34, "steps": [{"from_charge": 1, "to_charge": 0, "G₀W₀'s_level_with_the_atoms_held_eV": 0.68, "r²SCAN's_relaxation_energy_in_the_first_supercell_eV": 0.3, "change_in_a_larger_supercell_eV": 0.2}]}, "(0/−1)": {"r²SCAN's_level_as_percent_of_HSE06's_gap": 68, "doubt": "Our DFT code warned of this quasiparticle, or it mixes several of r²SCAN's orbitals.", "G₀W₀'s_level_above_its_valence_band_eV": 1.18, "as_percent_of_its_gap": 69, "steps": [{"from_charge": -1, "to_charge": 0, "G₀W₀'s_level_with_the_atoms_held_eV": 1.06, "r²SCAN's_relaxation_energy_in_the_first_supercell_eV": 0.15, "change_in_a_larger_supercell_eV": -0.03}]}}}}, "HSE06": {"method": {"name": "HSE06 supercell at one k-point, with the atoms relaxed from where r²SCAN left them after a search in PBEsol, and corrected for its size, with r²SCAN's changes of energy in a larger supercell of 120 atoms", "program": "Our DFT code, after the semilocal runs in VASP 6.6.1, with our own scripts for the search, the relaxations and the size correction", "known_error": "As it's run here, against 18 measured levels of s and p elements on a site (13 in Si or Ge), this method was 0.08 eV off on average, or 9% of the gap (36% at worst), and mostly too high, where guessing mid-gap is 32% off. That passed our mark. The tests of the method as it's run here weren't blind: the calculation, and our rules for which values count, were refined after results on those cases had been seen, though nothing was fitted to them."}, "values": {"host_band_gap_eV": 2.03, "stable_charges": [1, 0, -1], "transition_levels": [{"charges": "+1/0", "above_valence_band_eV": 0.86, "below_conduction_band_eV": 1.17}, {"charges": "0/-1", "above_valence_band_eV": 1.3, "below_conduction_band_eV": 0.73}]}}, "DD-RSH-CAM": {"method": {"name": "DD-RSH-CAM supercell at one k-point, with the atoms relaxed from where r²SCAN left them after a search in PBEsol, and corrected for its size, with r²SCAN's changes of energy in a larger supercell of 120 atoms", "program": "Our DFT code, after the semilocal runs in VASP 6.6.1, with our own scripts for the search, the relaxations and the size correction", "known_error": "As it's run here, against 16 measured levels of s and p elements on a site (13 in Si or Ge), this method was 0.10 eV off on average, or 10% of the gap (42% at worst), and mostly too high, where guessing mid-gap is 31% off. That passed our mark. It gave no value for 2 more. The tests of the method as it's run here weren't blind: the calculation, and our rules for which values count, were refined after results on those cases had been seen, though nothing was fitted to them."}, "values": {"host_band_gap_eV": 2.34, "stable_charges": null, "transition_levels": [{"charges": "+1/0", "above_valence_band_eV": null, "below_conduction_band_eV": null}, {"charges": "0/-1", "above_valence_band_eV": null, "below_conduction_band_eV": null}]}}}, "agreement": "The functionals r²SCAN and HSE06 agree that this defect can turn positive (a donor level) or negative (an acceptor level), and that it is stable at a charge of +1, 0 and −1. A level counts here however deep it is, and needn't dope the crystal. The defect has no settled list of charges in DD-RSH-CAM. Of the levels that can be compared, (+1/0) differs most: r²SCAN and HSE06 put it 49% and 42% of the way up their gaps, and differ by 7% of the gap. Levels that aren't settled in DD-RSH-CAM are left out of this comparison, and may differ more. These results aren't independent: the hybrids start from r²SCAN's structures and spins, or from each other's, and try no other charge, and r²SCAN takes HSE06's band edges.", "formation_energy_from_the_elements_in_mid_gap": {"about": "The guest comes from its element at 0 K, and any atom that it replaces returns to its own, so no compound limits their chemical potentials. The Fermi level is in the middle of HSE06's gap, and each method has its own lowest charge there. The elements have r²SCAN's structures and magnetic orders in each method, but for weak moments and moves worth under 0.05 eV, and any change that r²SCAN found in a larger supercell is added in each. Unless it's noted otherwise, the r²SCAN and rev-vdW-DF2 values are VASP's, shifted by our DFT code's difference from it on single points in r²SCAN. The HSE06 value comes from the same code and supercells as its levels, with no dispersion forces. The rev-vdW-DF2 value comes from single points in VASP on r²SCAN's structures and spins, at each charge within 0.5 eV of the lowest in r²SCAN. HSE06's and rev-vdW-DF2's formation energies haven't been checked against measurements.", "r²SCAN": {"program": "VASP, shifted towards our DFT code", "charge": 0, "energy_eV": 3.22}, "HSE06": {"program": "our DFT code", "charge": 0, "energy_eV": 3.97, "by_charge_with_fermi_level_at_valence_band_top_eV": {"+1": 3.11, "0": 3.97, "−1": 5.27}}, "rev-vdW-DF2": {"program": "VASP, shifted towards our DFT code", "charge": 0, "energy_eV": 2.95}, "agreement": {"on_the_sign": "they agree", "spread_eV": 1.02, "spread_as_percent_of_the_mean_size": 30}}, "explaining_quantities": {"about": "These are for the first supercell, and the charges that came out stable, except those whose energy is only an estimate. Each functional relaxes from the last one's structure, and stops once it's predicted to gain under 8 meV more (16 in r²SCAN, after its first step), so distances may be a few hundredths of an Å off its own minimum, or still the last one's. One k-point can split bonds that should be equal, by as much as 6% for a soft centre in a narrow gap, and so a splitting of that size doesn't show a real distortion. A guest's move off its site may be false too. Orbitals are Kohn–Sham ones at the supercell's one k-point, which misses the band edges, and count from that functional's own valence-band top with no correction for the cell's charge, so they aren't transition levels. The nearest atoms needn't all be bonded.", "host_band_edges_on_r²SCAN's_structure_with_the_mean_potentials_aligned": {"r²SCAN": {"valence_band_top_eV": 0.0, "conduction_band_bottom_eV": 0.79}, "HSE06": {"valence_band_top_eV": -0.82, "conduction_band_bottom_eV": 1.21}}, "host_static_permittivity_in_r²SCAN_principal_values": [9.2, 9.2, 9.2], "r²SCAN": {"moments_and_shares": "within VASP's atomic spheres", "nearest_atoms_of_the_replaced_atom_Å": {"Cu": [1.84, 1.84, 1.84, 1.84]}, "by_charge": {"+1": {"nearest_atoms_Å": {"O": [1.31], "Cu": [1.94, 2.02, 2.02]}, "guest_off_its_site_Å": 0.75, "largest_move_of_a_host_atom_Å": 2.35, "the_cell's_moment_μB": 0, "highest_filled_orbital": {"eV": -0.3, "percent_on_the_guest": 0}, "lowest_empty_orbital": {"eV": 0.39, "percent_on_the_guest": 3}}, "0": {"nearest_atoms_Å": {"O": [1.31], "Cu": [1.99, 2.01, 2.04]}, "guest_off_its_site_Å": 0.63, "largest_move_of_a_host_atom_Å": 2.37, "the_cell's_moment_μB": 1, "moment_on_the_guest_μB": 0.02, "highest_filled_orbital": {"eV": 0.19, "percent_on_the_guest": 2}, "lowest_empty_orbital": {"eV": 0.45, "percent_on_the_guest": 2}}, "-1": {"nearest_atoms_Å": {"O": [1.32], "Cu": [2.0, 2.04, 2.04]}, "guest_off_its_site_Å": 0.66, "largest_move_of_a_host_atom_Å": 2.27, "the_cell's_moment_μB": 0, "highest_filled_orbital": {"eV": 0.34, "percent_on_the_guest": 2}, "lowest_empty_orbital": {"eV": 0.99, "percent_on_the_guest": 2}}}}, "HSE06": {"moments_and_shares": "Hirshfeld's and Voronoi's, in our DFT code", "nearest_atoms_of_the_replaced_atom_Å": {"Cu": [1.84, 1.84, 1.84, 1.84]}, "by_charge": {"+1": {"nearest_atoms_Å": {"O": [1.26], "Cu": [1.98, 2.03, 2.04]}, "guest_off_its_site_Å": 0.58, "largest_move_of_a_host_atom_Å": 2.57, "the_cell's_moment_μB": 0, "highest_filled_orbital": {"eV": -0.26, "percent_on_the_guest": 0}, "lowest_empty_orbital": {"eV": 1.42, "percent_on_the_guest": 8}}, "0": {"nearest_atoms_Å": {"O": [1.29], "Cu": [2.0, 2.02, 2.04]}, "guest_off_its_site_Å": 0.57, "largest_move_of_a_host_atom_Å": 2.45, "the_cell's_moment_μB": 1, "moment_on_the_guest_μB": 0.06, "highest_filled_orbital": {"eV": 0.51, "percent_on_the_guest": 7}, "lowest_empty_orbital": {"eV": 1.48, "percent_on_the_guest": 6}}, "-1": {"nearest_atoms_Å": {"O": [1.3], "Cu": [2.0, 2.04, 2.04]}, "guest_off_its_site_Å": 0.58, "largest_move_of_a_host_atom_Å": 2.38, "the_cell's_moment_μB": 0, "highest_filled_orbital": {"eV": 0.8, "percent_on_the_guest": 6}, "lowest_empty_orbital": {"eV": 2.13, "percent_on_the_guest": 5}}}}, "DD-RSH-CAM": {"moments_and_shares": "Hirshfeld's and Voronoi's, in our DFT code", "nearest_atoms_of_the_replaced_atom_Å": {"Cu": [1.84, 1.84, 1.84, 1.84]}, "by_charge": {"+1": {"is_settled": false, "nearest_atoms_Å": {"O": [1.24], "Cu": [2.02, 2.05, 2.06]}, "guest_off_its_site_Å": 0.54, "largest_move_of_a_host_atom_Å": 2.62, "the_cell's_moment_μB": 0, "highest_filled_orbital": {"eV": -0.05, "percent_on_the_guest": 0}, "lowest_empty_orbital": {"eV": 1.92, "percent_on_the_guest": 11}}, "0": {"is_settled": false, "nearest_atoms_Å": {"O": [1.27], "Cu": [2.03, 2.05, 2.05]}, "guest_off_its_site_Å": 0.58, "largest_move_of_a_host_atom_Å": 2.47, "the_cell's_moment_μB": 1, "moment_on_the_guest_μB": 0.04, "highest_filled_orbital": {"eV": 0.97, "percent_on_the_guest": 8}, "lowest_empty_orbital": {"eV": 2.76, "percent_on_the_guest": 8}}, "-1": {"is_settled": false, "nearest_atoms_Å": {"O": [1.28], "Cu": [2.02, 2.06, 2.06]}, "guest_off_its_site_Å": 0.57, "largest_move_of_a_host_atom_Å": 2.41, "the_cell's_moment_μB": 0, "highest_filled_orbital": {"eV": 1.14, "percent_on_the_guest": 8}, "lowest_empty_orbital": {"eV": 2.61, "percent_on_the_guest": 5}}}}}, "structure": {"host": {"relaxed_in": "r²SCAN", "relaxed_by": "our DFT code", "origin_choice": 2, "cell": {"a": 4.247}, "sites": [["Cu", "4b", 0, 0, 0], ["O", "2a", 0.25, 0.25, 0.25]], "starting_structure": "a measured one from the Crystallography Open Database"}, "defect_in_r²SCAN": {"supercell_vectors_Å": [[0.0, -4.247, -8.493], [-8.493, 0.0, 4.247], [-4.247, 8.493, 0.0]], "the_16_nearest_atoms_from_the_guest_by_charge_Å": {"+1": [["O", -1.2, 0.34, 0.38], ["Cu", 0.33, -1.43, -1.27], ["Cu", 1.59, 0.9, -0.86], ["Cu", 1.59, -0.86, 0.91], ["Cu", 0.15, 1.48, 1.46], ["Cu", -0.32, 1.07, -2.89], ["Cu", -2.87, 1.05, -0.73], ["Cu", -2.87, -0.79, 1.06], ["O", -1.53, 2.06, -1.86], ["O", -1.56, -1.98, 2.04], ["O", -1.26, -2.15, -2.12], ["Cu", -0.33, 3.13, -0.9], ["Cu", -0.41, -3.08, 1.07], ["Cu", -0.33, -1.07, 3.11], ["O", -1.38, 2.32, 2.37], ["Cu", 1.99, -1.07, -3.11]], "0": [["O", -1.29, -0.13, -0.18], ["Cu", 1.44, -1.15, 0.74], ["Cu", 0.21, 1.41, 1.42], ["Cu", 1.61, 1.15, -0.49], ["Cu", -0.16, -1.75, -1.07], ["Cu", -0.55, 1.11, -2.91], ["Cu", -2.95, 1.01, -0.66], ["O", -1.66, 2.11, -1.8], ["Cu", -2.95, -0.81, 1.13], ["Cu", -0.44, 3.14, -0.82], ["Cu", -0.46, -1.11, 3.1], ["O", -1.68, -2.04, 2.05], ["O", -1.37, 2.05, 2.32], ["Cu", -0.53, -3.2, 1.13], ["Cu", 1.67, -1.16, -2.97], ["O", -1.58, -2.39, -2.21]], "-1": [["O", -1.32, 0.05, 0.05], ["Cu", 1.46, -1.2, 0.66], ["Cu", -0.04, -1.69, -1.14], ["Cu", 0.18, 1.53, 1.34], ["Cu", 1.56, 1.2, -0.56], ["Cu", -0.5, 1.13, -2.93], ["Cu", -2.95, 1.07, -0.67], ["Cu", -2.91, -0.81, 1.1], ["O", -1.68, 2.1, -1.88], ["Cu", -0.38, -1.06, 3.09], ["O", -1.62, -2.01, 2.07], ["Cu", -0.47, 3.16, -0.9], ["Cu", -0.47, -3.15, 1.1], ["O", -1.35, 2.17, 2.33], ["O", -1.49, -2.25, -2.26], ["Cu", 1.74, -1.11, -3.04]]}}}, "notes": {"on all the methods": ["Charges from +1 to −3 were calculated, in a supercell of 54 atoms whose images lie 9.5 Å apart. There, at one mean-value k-point, away from Γ, VASP relaxed 63 defect structures with PBEsol, and then, with r²SCAN, the best at each charge that the defect held. A relaxation stops, often at its first step in the second functional, once it is predicted to gain under 4 meV more in the first or 8 meV in the second (16 after its first step), and that gain is counted. One that runs out of steps may have up to 50 meV left. The size correction (after Kumagai and Oba) uses a static permittivity of 9.2. Of the structures in PBEsol, 36 began from random distortions, at charges of +1, 0 and −1. Where PBEsol left other forms near the best there, the lowest few were relaxed in r²SCAN too. Last, five in PBEsol began from the best structure of a nearby charge. That stage found no clearly lower state that is counted.", "Only the nearest neighbours are listed, so longer bonds may be left out.", "Every value leaves out spin–orbit coupling, which in r²SCAN narrows the host's gap by 0.09 eV (11%).", "The host was relaxed with its symmetry kept. On a coarser k-mesh that both codes took, VASP's gap with the supercell's PAW files differs from our DFT code's in HSE06 by +0.007 eV (+0.4%), and in DD-RSH-CAM by +0.018 eV (+0.8%).", "DD-RSH-CAM's share of exact exchange comes from the electronic permittivity in r²SCAN, and wasn't made self-consistent. Fitted to the screening in the random-phase approximation on r²SCAN's bands, its inverse range is 1.37 Å⁻¹.", "The search can still miss a lower structure. In 91 settled defects of a random sample, twelve further random starting structures at each charge that they held lowered the least energy at some Fermi level by over 0.1 eV in 11, in r²SCAN's first supercell. The median of those falls was 0.4 eV (17% of the gap), and the largest 1.9 eV. Counting unstable charges too, 27 of 424 states fell by over 0.1 eV. This record's values include no such further random structures.", "To scale any error here, 0.1 eV is 4.9% of this crystal's gap in HSE06. The tests and other runs of ours that the methods' notes cite mostly used earlier builds of the programs."], "on r²SCAN": ["Aligned by the mean electrostatic potential, HSE06's valence-band top lies 0.82 eV below r²SCAN's, and its conduction-band bottom 0.42 eV above r²SCAN's, whose gap is 0.79 eV with the supercell's settings. Unless it is said below, a deep level stays put while those edges move, so its depth changes by that edge's shift.", "With r²SCAN, VASP also relaxed the states that are stable or nearly so in a larger supercell, of 120 atoms whose images lie 12.7 Å apart, and corrected them likewise. That changed their energies by −0.22 eV at +1, −0.02 eV at 0 and −0.05 eV at −1. The results include those changes, while the structures are the first cell's. Any other charge takes the change of the nearest one that was repeated. Counting from the valence-band top, the first cell alone gave (+1/0) at 0.80 eV; (0/−1) at 1.42 eV. A still larger cell might move (+1/0) by up to as much again, either way.", "At a charge of −1, it has 1 O at 1.32 Å and 2 Cu at 2.00 to 2.04 Å, where O had 4 Cu at 1.84 Å (of which 2 Cu are now 2.04 Å away), and lies 0.7 Å off the site, and one O atom has moved 2.3 Å towards the defect's site. At a charge of 0, with one unpaired electron and 34% of the atoms' spin on two Cu and one O, it has 1 O at 1.31 Å and 2 Cu at 2.00 Å, where O had 4 Cu at 1.84 Å (of which 2 Cu are now 2.05 Å away), and lies 0.6 Å off the site, and one O atom has moved 2.4 Å towards the defect's site. At a charge of +1, it has 1 O at 1.31 Å and 3 Cu at 1.94 to 2.02 Å, where O had 4 Cu at 1.84 Å (of which 1 Cu is now 2.08 Å away), and lies 0.7 Å off the site, and one O atom has moved 2.4 Å towards the defect's site.", "These energies put the crystal 34 meV per atom above its competing phases of other formulas, so it is taken as level with them, which narrows the chemical potentials' range or fixes them.", "At a charge of +1 the defect can capture an electron from the conduction-band bottom, which frees 1.03 eV. Its luminescence isn't settled, since its relaxation energy depends too much on the supercell. The atoms then move, by 8.6 amu^½ Å in mass-weighted distance. Any error in HSE06's gap passes into these energies.", "With the Fermi level at the valence-band top, the formation energy is 12.57 eV at a charge of −3. By these runs that charge is never stable, and in a larger cell the defect may not keep it.", "O₂ is taken as no richer than at 1000 K and 1 bar, and all else is at 0 K.", "The chemical potentials rest on energies at 0 K in r²SCAN, by our DFT code, of the elements, the host and any competing phases, each relaxed within its symmetry and searched for lower magnetic states in small cells. Those phases were picked from lists of known and predicted crystals by earlier calculations and learned potentials' estimates, so one may have been missed. Unmeasured cells that seem to be only the host with a little of the guest weren't counted.", "Between the charges +1 and 0 this B's Bader charge changes by only 0.02 e, so the carriers that make that difference probably lie mostly on the host's atoms.", "Between the charges 0 and −1 this B's Bader charge changes by only 0.05 e, so the carriers that make that difference probably lie mostly on the host's atoms."], "on HSE06": ["Our DFT code then relaxed the perfect cell and five of the defect's structures in HSE06, on the same lattice. The perfect cell's atoms moved by up to 0.01 Å, which gained 0.01 eV, and the defect's structures were given the same moves beforehand. The valence-band top is the perfect cell's highest level, moved by HSE06's step from its k-point to the true top, and the gap of 2.0 eV is HSE06's by our DFT code.", "At each structure's end our DFT code searched for a lower electronic state, with the net spin free. The atoms were held in that search, so it can miss a state that is lower only once they have moved. For the states that count it found none more than 0.03 eV lower.", "With r²SCAN, VASP also relaxed the states that are stable or nearly so in a larger supercell, of 120 atoms whose images lie 12.7 Å apart, and corrected them likewise. That changed their energies by −0.22 eV at +1, −0.02 eV at 0 and −0.05 eV at −1. HSE06 wasn't run in that cell, and its energies at those charges are given the same changes. A still larger cell might move a level by up to as much again, either way. Any other charge takes the change of the nearest one that was repeated.", "As the Fermi level rises through the gap, the defect's charge goes from +1 to 0, then −1. (+1/0) lies 0.86 eV above the valence-band top and 1.17 eV below the conduction-band bottom. (0/−1) lies 1.30 eV above the valence-band top and 0.73 eV below the conduction-band bottom.", "Counting from the valence-band top, the study from r²SCAN's energies, in the same gap, has (+1/0) at 1.00 eV; (0/−1) at 1.39 eV.", "At a charge of −1, it has 1 O at 1.30 Å and 3 Cu at 2.00 to 2.04 Å, where O had 4 Cu at 1.84 Å (of which 1 Cu is now 2.04 Å away), and lies 0.6 Å off the site, and one O atom has moved 2.4 Å towards the defect's site. At a charge of 0, with one unpaired electron and 36% of the atoms' spin on two Cu and one O, it has 1 O at 1.29 Å and 3 Cu at 2.00 to 2.04 Å, where O had 4 Cu at 1.84 Å (of which 1 Cu is now 2.07 Å away), and lies 0.6 Å off the site, and one O atom has moved 2.5 Å towards the defect's site. At a charge of +1, it has 1 O at 1.26 Å and 3 Cu at 1.98 to 2.04 Å, where O had 4 Cu at 1.84 Å (of which 1 Cu is now 2.16 Å away), and lies 0.6 Å off the site, and one O atom has moved 2.6 Å towards the defect's site.", "The defect's own relaxation in HSE06 gained 0.22 eV at +1, 0.12 eV at 0, 0.12 eV at −1, 0.10 eV at −2 and 0.12 eV at −3.", "At a charge of +1 the defect can capture an electron from the conduction-band bottom, which frees 1.17 eV. Its luminescence isn't settled, since its relaxation energy depends too much on the supercell. The atoms then move, by 6.3 amu^½ Å in mass-weighted distance. Any error in HSE06's gap passes into these energies. The two charges' structures weren't found in matching places and orientations, and copies that are alike in the crystal can differ in energy in this supercell at its one k-point. So the final state was relaxed again from its copy nearest the initial structure, and ended 0.05 eV higher. The forces lead towards that copy, so the distance above is to it."], "on DD-RSH-CAM": ["Our DFT code then relaxed the perfect cell and five of the defect's structures in DD-RSH-CAM, on the same lattice. The perfect cell's atoms moved by up to 0.01 Å, which gained 0.01 eV, and the defect's structures were given the same moves beforehand. The valence-band top is the perfect cell's highest level, moved by DD-RSH-CAM's step from its k-point to the true top, and the gap of 2.3 eV is DD-RSH-CAM's by our DFT code. DD-RSH-CAM's share of exact exchange falls from 100% at short range to 12% at long range, which is the inverse of the crystal's electronic permittivity, and is half way between at 0.3 Å. In our tests DD-RSH-CAM gives Cu₂O its measured gap, but makes those of CuCl, CuBr and CuI 0.5 to 0.8 eV too wide.", "At each structure's end our DFT code searched for a lower electronic state, with the net spin held, since that search didn't finish in the perfect cell. The atoms were held in that search, so it can miss a state that is lower only once they have moved. For the states that count it found none more than 0.03 eV lower.", "With r²SCAN, VASP also relaxed the states that are stable or nearly so in a larger supercell, of 120 atoms whose images lie 12.7 Å apart, and corrected them likewise. That changed their energies by −0.22 eV at +1, −0.02 eV at 0 and −0.05 eV at −1. DD-RSH-CAM wasn't run in that cell, and its energies at those charges are given the same changes. A still larger cell might move a level by up to as much again, either way. Any other charge takes the change of the nearest one that was repeated.", "As the Fermi level rises through the gap, the defect's charge seems to go from +1 to 0, then −1. (+1/0) isn't settled, and came out 0.88 eV above the valence-band top and 1.46 eV below the conduction-band bottom. (0/−1) isn't settled, and came out 2.14 eV above the valence-band top and 0.20 eV below the conduction-band bottom.", "Counting from the valence-band top, the study from r²SCAN's energies, in HSE06's gap of 2.0 eV, has (+1/0) at 1.00 eV; (0/−1) at 1.39 eV. That puts (+1/0) 1.03 eV and (0/−1) 0.65 eV below HSE06's conduction-band bottom.", "At a charge of −1, it has 1 O at 1.28 Å and 1 Cu at 2.02 Å, where O had 4 Cu at 1.84 Å (of which 3 Cu are now 2.06 Å away), and lies 0.6 Å off the site, and one O atom has moved 2.4 Å towards the defect's site. At a charge of 0, with one unpaired electron and 38% of the atoms' spin on eight Cu, it has 1 O at 1.27 Å and 1 Cu at 2.03 Å, where O had 4 Cu at 1.84 Å (of which 3 Cu are now 2.05 to 2.09 Å away), and lies 0.6 Å off the site, and one O atom has moved 2.5 Å towards the defect's site. At a charge of +1, it has 1 O at 1.24 Å and 1 Cu at 2.02 Å, where O had 4 Cu at 1.84 Å (of which 3 Cu are now 2.05 to 2.23 Å away), and lies 0.5 Å off the site, and one O atom has moved 2.6 Å towards the defect's site.", "The defect's own relaxation in DD-RSH-CAM gained 0.49 eV at +1, 0.34 eV at 0, 0.31 eV at −1, 0.28 eV at −2 and 0.31 eV at −3.", "The following capture's numbers are only for information, and aren't settled, since its level isn't. At a charge of +1 the defect can capture an electron from the conduction-band bottom, which frees 1.46 eV. Its luminescence isn't settled, since its relaxation energy depends too much on the supercell, so these numbers are only for information. The atoms then move, by 6.6 amu^½ Å in mass-weighted distance, and give 0.34 eV to phonons, so the emission peaks at 1.12 eV. That relaxation includes its change of −0.14 eV from the first supercell to the larger one in r²SCAN, since that cell changed the two charges' energies unequally. Of the first supercell's 0.48 eV, 0.04 eV is the correction for the cell's size, mostly for the ions' polarisation beyond it. The motion and its forces are only those within the cell. By the forces that set off that motion, the phonons' mean energy is 48 meV, and so the Huang–Rhys factor is 7.2. That makes the band 0.30 eV wide at half its height in the cold, and 0.35 eV at 300 K. The two states' parabolas cross 0.91 eV up, which is the classical barrier to capture without light. Any error in DD-RSH-CAM's gap passes into these energies."]}, "run_times": ["HSE06 single point, with a search for lower states, in our DFT code, 2 runs (54 atoms): 524 to 637 s each on 8 vCPUs (Intel Xeon).", "HSE06 relaxation, with a search for lower states, in our DFT code, 8 runs (54 atoms): 206 to 1,374 s each on 8 vCPUs (AMD EPYC, Intel Xeon).", "HSE06 band edges of the host in our DFT code (6 atoms): 7 s on 16 vCPUs (AMD EPYC).", "DD-RSH-CAM single point, with a search for lower states, in our DFT code, 2 runs (54 atoms): 1,855 to 2,464 s each on 8 vCPUs (Intel Xeon).", "DD-RSH-CAM relaxation, with a search for lower states, in our DFT code, 8 runs (54 atoms): 317 to 3,998 s each on 8 vCPUs (AMD EPYC, Intel Xeon).", "DD-RSH-CAM band edges of the host in our DFT code (6 atoms): 8 s on 16 vCPUs (AMD EPYC).", "HSE06 single point of a reference in our DFT code, 2 runs (2 to 12 atoms): 10 to 20 s each on 8 vCPUs (AMD EPYC).", "r²SCAN single point, with a search for lower states, in our DFT code, 4 runs (54 atoms): 33 to 135 s each on 8 vCPUs (AMD EPYC, Intel Xeon).", "r²SCAN single point of a reference in our DFT code, 2 runs (2 to 12 atoms): 4 to 9 s each on 8 vCPUs (AMD EPYC).", "G₀W₀ of the host in our DFT code (6 atoms): 28 s on 16 vCPUs (Intel Xeon).", "G₀W₀ of a doped supercell in our DFT code, 2 runs (54 atoms): 82 to 84 s each on 16 vCPUs (Intel Xeon)."]}